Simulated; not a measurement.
{"formula": "PdAuSn2", "space_group": "P-3m1", "property": "orbital make-up of the electronic states", "method": {"name": "r²SCAN, with Löwdin's projections of the states", "program": "our DFT code", "known_error": "In our tests on 61 crystals, our DFT code and VASP agreed within 0.05 eV on a centre and 1 point on a share nine times in ten, but another choice of orbitals often changes a share by 10 to 60% of itself, and typically moves a centre by 0.1 eV, or by 0.3 for an early metal's d and 0.7 for a metal's p."}, "notes": ["Our DFT code projects the states on free atoms' orbitals, made orthogonal by Löwdin's method, and our own script averages over energy, so counts and shares are approximate.", "A shell's centre is the mean energy of the middle 80% of its filled states, over all its element's atoms, and its marks are the means around their 10% and 90% points. Its count includes its share of the bonds, so a formally empty shell has one too.", "Energies are from the Fermi level, and states are counted down to −12 eV, or −17 for Sn 5s and Sn 5p. A shell may have gaps between its marks, so its centre is a mean and needn't be a level. Weight in a distant band can pull a mark far out, and the centre too.", "Densities of states are of both spins, and are converged to about 5%, except beside narrow peaks and in dips. Those at the Fermi level are averaged over about 0.1 eV, so beside a steep edge they take in its tail.", "The rest of the states lies in shells that aren't named, such as most elements' outer s, or in no orbital, as between the atoms. Most metals' empty p shells aren't projected on, so their neighbours' counts and shares take in part of that weight.", "These states are calculated without spin–orbit coupling, which would split Au 5d and Sn 5p."], "structure": {"cell": {"a": 4.179, "c": 5.637}, "sites": [["Pd", "1a", 0, 0, 0], ["Au", "1b", 0, 0, 0.5], ["Sn", "2d", "1/3", "2/3", 0.2349]], "relaxed_in": "r²SCAN", "starting_structure": "a calculated one from the Materials Project"}, "values": {"filled_shells": {"Pd 4d": {"electrons_per_atom": 9.3, "centre_eV": -3.51, "lower_mark_eV": -5.4, "upper_mark_eV": -2.1}, "Au 5d": {"electrons_per_atom": 9.6, "centre_eV": -5.21, "lower_mark_eV": -6.4, "upper_mark_eV": -3.6}, "Sn 5s": {"electrons_per_atom": 1.6, "centre_eV": -7.34, "lower_mark_eV": -9.6, "upper_mark_eV": -1.9}, "Sn 5p": {"electrons_per_atom": 2.6, "centre_eV": -3.32, "lower_mark_eV": -6.8, "upper_mark_eV": -0.5}}, "states_at_the_fermi_level_per_eV_per_atom": 0.32, "mean_states_per_eV_per_atom_in_ranges_from_the_fermi_level": {"−1.5 to 0 eV": 0.45, "−0.3 to 0 eV": 0.36, "0 to 0.3 eV": 0.31, "0 to 1.5 eV": 0.35}, "shares_at_the_fermi_level_percent": {"Sn 5p": 58, "Pd 4d": 14, "Sn 5s": 13, "Au 5d": 7, "the rest": 9}, "states_at_the_fermi_level_per_eV_per_atom_of_its_element": {"Pd 4d": 0.18, "Au 5d": 0.085, "Sn 5s": 0.081, "Sn 5p": 0.38}}, "ground_state": {"method": "r²SCAN", "program": "our DFT code", "energy_above_hull_meV_per_atom": 0, "magnetic_order": "none"}, "notes_on_the_results": {"notes": ["Within 1.5 eV of the Fermi level the density of states, per eV and atom and averaged over about 0.1 eV, is highest (0.55) at −0.45 eV. Within 1.5 eV of the Fermi level it is lowest (0.31) at +0.20 eV."]}, "run_times": {"this_property": ["Our DFT code, r²SCAN single point with density of states (4 atoms, 700 k-points, 3,888-point k-mesh for the density of states): 23 s on 4 vCPUs (AMD EPYC)."]}}